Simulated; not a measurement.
{"material": "amorphous BaTiO₃", "nominal_atomic_percent": {"Ba": 20.0, "O": 60.0, "Ti": 20.0}, "how_its_cells_were_made": "The learned potential PET-MAD-S 1.6 cooled 6 melts of about 100 atoms (starting temperature 3800 to 4300 K) at 83 to 94 K/ps, with its pressure corrected to DFT's, to 45% of their starting temperature, and then to 300 K in a few ps. VASP, in r²SCAN+rVV10 without spin, then relaxed each glass's atoms and volume at 0 K. Springs kept the hot anions from pairing. So fast a quench leaves more disorder than a real glass has, and the composition may really crystallise or unmix.", "cell": "Number 6 of 6. One cell's values scatter about the glass's.", "atoms_in_the_cell": {"Ba": 20, "O": 60, "Ti": 20}, "structure": {"method": "A learned potential's quench, last relaxed in r²SCAN+rVV10 by our DFT code.", "cubic_cell_side_angstrom": 11.904, "positions_angstrom": {"Ba": [[7.17, 9.83, 0.14], [5.96, 3.21, 0.9], [0.25, 5.9, 3.46], [3.28, 10.16, 5.32], [8.75, 8.09, 5.21], [5.14, 6.7, 4.82], [5.18, 2.15, 4.8], [10.95, 10.67, 2.71], [3.8, 0.18, 1.51], [4.57, 3.5, 9.69], [0.94, 2.34, 4.48], [11.67, 11.08, 7.24], [1.39, 1.08, 10.04], [2.7, 9.14, 9.26], [1.15, 5.83, 11.44], [6.89, 10.92, 7.87], [2.38, 5.63, 6.92], [8.14, 6.89, 9.8], [10.6, 1.92, 0.33], [8.75, 3.45, 4.07]], "O": [[5.07, 0.8, 7.29], [5.43, 7.75, 0.95], [4.98, 11.57, 3.82], [7.51, 4.44, 8.73], [9.18, 0.59, 1.98], [2.44, 11.36, 7.94], [1.78, 4.5, 1.95], [9.11, 0.52, 7.15], [10.42, 1.29, 4.69], [9.74, 9.68, 0.34], [10.26, 6.26, 8.08], [11.79, 9.46, 9.27], [4.15, 6.7, 9.66], [6.7, 4.35, 5.54], [11.34, 8.4, 6.85], [6.39, 0.21, 0.97], [10.37, 3.94, 2.08], [6.91, 2.14, 2.88], [9.83, 10.45, 5.2], [2.99, 7.98, 0.06], [1.22, 1.51, 1.76], [9.56, 3.55, 6.78], [11.1, 8.25, 3.77], [7.5, 0.23, 4.56], [10.96, 11.77, 10.6], [1.09, 6.96, 8.87], [0.17, 8.71, 0.69], [11.73, 1.7, 7.68], [6.5, 9.59, 5.65], [4.07, 8.05, 7.13], [7.49, 10.29, 2.71], [9.82, 5.75, 5.11], [2.84, 2.45, 8.26], [3.12, 6.8, 2.71], [10.52, 7.64, 10.51], [3.78, 2.92, 2.35], [6.94, 6.86, 7.23], [0.87, 3.28, 11.5], [9.59, 2.28, 9.48], [0.25, 4.64, 5.97], [1.71, 7.59, 5.2], [2.66, 9.69, 2.11], [6.89, 2.39, 10.51], [5.97, 8.68, 9.22], [7.89, 4.9, 1.97], [3.32, 2.06, 11.67], [5.33, 5.39, 2.43], [9.12, 4.27, 11.38], [3.67, 5.07, 0.0], [2.81, 1.09, 5.54], [3.31, 4.63, 4.49], [10.98, 6.3, 1.12], [4.89, 8.91, 3.44], [2.22, 10.72, 11.37], [4.98, 5.24, 7.59], [8.84, 10.0, 9.59], [0.81, 10.33, 4.95], [6.26, 5.73, 11.39], [7.18, 7.25, 3.28], [8.55, 7.13, 0.66]], "Ti": [[3.5, 4.71, 2.72], [1.85, 9.35, 0.52], [0.27, 8.63, 5.17], [2.08, 2.86, 0.91], [6.8, 6.44, 1.81], [10.53, 5.11, 6.58], [10.39, 10.12, 10.45], [7.47, 0.45, 2.44], [11.43, 7.7, 8.6], [10.04, 2.04, 7.72], [5.26, 7.35, 8.23], [4.63, 6.49, 11.46], [8.23, 3.35, 10.02], [3.28, 0.98, 7.29], [10.29, 7.88, 0.38], [9.48, 5.1, 1.09], [3.9, 8.21, 2.06], [6.22, 10.27, 4.01], [6.71, 5.03, 7.15], [9.17, 0.17, 5.29]]}}, "density": {"method": "The volume that VASP's r²SCAN+rVV10 gave after the learned potential's quench.", "known_error": "It was 4% from the measured density (root mean square) in 45 oxide glasses and dense films.", "g_per_cm3": 4.59}, "thermal_conductivity": {"method": "Calculated by the harmonic theory of Allen and Feldman, in r²SCAN+rVV10 without spin, by our plane-wave PAW DFT code. That relaxed the cell's atoms again at its volume, to 0.003 eV/Å, and found its force constants by perturbation theory, at 500 eV and Γ. They were interpolated to 4×4×4 wavevectors, with the long-ranged forces of the Born charges. A mode's diffusivity sums its couplings to the others by the heat flux, and we gave that sum's delta function a Gaussian's standard deviation of 0.88 meV, which is four spacings of the lower half of the modes. The modes have Bose–Einstein statistics, and the structure is frozen at every temperature. Anharmonicity, the long free paths of sound waves, any electrons' heat and a film's interfaces are left out.", "known_error": "It usually reads low, and it failed its check on films. For about 55 bulk oxide glasses at room temperature, it gave a median 0.8 of the measured value, and 0.65 to 1.1 for eight in ten. About a quarter of those were measured as diffusivities, which we multiplied by our own heat capacities. For 19 oxide and nitride films the median was 0.8 too, but that range was 0.5 to 1.6, and it predicted the changes between one laboratory's films no better than assuming none. In–Zn and In–Ga–Zn oxides read 0.45 to 0.75, and no oxide of Hf or Zr could be checked. Other temperatures are nearly unchecked, and the cold values can be much lower still, as Si₃N₄'s was at 100 K.", "at_300_k_w_per_m_k": 0.526, "along_x_y_and_z_at_300_k_w_per_m_k": [0.536, 0.518, 0.524], "by_temperature_w_per_m_k": {"100 K": 0.328, "150 K": 0.406, "200 K": 0.459, "250 K": 0.498, "300 K": 0.526, "400 K": 0.563, "500 K": 0.585, "600 K": 0.599}}, "dielectric_response": {"method": "Perturbation theory in r²SCAN+rVV10 by our DFT code, on a shifted 2×2×2 mesh, with the ions' part from the harmonic modes at Γ. One soft mode can dominate that part in a cell.", "known_error": "These weren't themselves checked against measurements. In 356 oxide cells both constants were a median 2% above those of a method in VASP, whose static constant erred by about 25% against measured oxides. That one was 1.6 to 1.8 times too high for five of nine films with much La or Zr, and only 0.4 to 0.6 of the four highest measured constants, those of Nb₂O₅, SrTa₂O₆, LaLuO₃ and a bismuth borate.", "electronic_dielectric_constant": 3.66, "static_dielectric_constant": 15.6, "mean_born_charges_e": {"Ba": 2.76, "O": -2.2, "Ti": 3.83}}, "run_times": ["r²SCAN+rVV10 relaxation, perturbation theory with a field and Allen–Feldman sums in our DFT code (100 atoms): 886 s on 16 vCPUs (AMD EPYC)."]}